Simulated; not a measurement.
{"formula": "NaInPaBr6", "space_group": "P-31c", "property": "electric field gradients and quadrupole couplings", "method": {"name": "r²SCAN+rVV10", "program": "dft", "known_error": "In our tests on 74 crystals, none a known magnet or with a U, 83 quadrupole couplings lay typically 10% from the measured ones, but small ones can be far off, and in four salts with nearly degenerate d orbitals Fe's Mössbauer splittings were mostly 1.6 to 3 times too large."}, "notes": ["The gradients are for atoms at rest. Vzz is the tensor's principal value of largest size. A coupling is the size of eQVzz/h, for the isotope's tabulated quadrupole moment Q (Stone, IAEA, INDC(NDS)-0833, 2021).", "Spin–orbit coupling is left out, which can move the gradients at and beside In and Pa. In our tests it moved some heavy elements' by next to nothing, and Bi's in Bi₂Se₃ by over half.", "The gradients are those of the magnetic state, whose order, uneven filling of the orbitals or slight distortion can give a site a gradient or an asymmetry that the structure's symmetry forbids. Where it makes a site's atoms differ, the largest is given. An NQR line leaves out the hyperfine field of that order, which would split it.", "The remaining notes are on the crystal's structure and ground state.", "Few compounds of Pa have been made, so a missing competing phase is likelier than usual.", "A partly filled 5f shell has several states in r²SCAN, and a calculation can end in one that is up to 0.1 eV per atom above the lowest, with another gap and another ranking of the magnetic orders.", "r²SCAN puts the filled 5f levels of protactinium too high and the empty ones too low, so the real gap may be much wider than r²SCAN's, as it was by 1.5 to 2 eV in our tests of three dioxides.", "With spin–orbit coupling a gap in r²SCAN+rVV10 is usually too narrow, so it needn't be nearer the real one than the gap without.", "r²SCAN+rVV10 can choose the wrong magnetic order, or give one to a crystal that really has none."], "caution": "The crystal's structure or ground state is in some doubt; see the notes after the results.", "values": {"sites": {"Na": {"Vzz_1e21_V_per_m2": 0.057, "asymmetry": 0.0, "isotope": "23Na", "quadrupole_coupling_size_MHz": 0.144, "highest_NQR_line_MHz": 0.072}, "In": {"Vzz_1e21_V_per_m2": 0.43, "asymmetry": 0.0, "isotope": "115In", "quadrupole_coupling_size_MHz": 8.07, "highest_NQR_line_MHz": 1.35}, "Pa": {"Vzz_1e21_V_per_m2": null}, "Br": {"Vzz_1e21_V_per_m2": 8.41, "asymmetry": 0.73, "Vzz_axis": "at 19° to its shortest bond (to Pa)", "isotope": "79Br", "quadrupole_coupling_size_MHz": 62.8, "highest_NQR_line_MHz": 34.1}}}, "structure": {"cell": {"a": 7.417, "c": 13.499}, "sites": [["Na", "2c", "1/3", "2/3", 0.25], ["In", "2b", 0, 0, 0], ["Pa", "2d", "2/3", "1/3", 0.25], ["Br", "12i", 0.0128, 0.3711, 0.6295]], "relaxed_in": "r²SCAN+rVV10", "starting_structure": "a calculated one from the Alexandria database"}, "ground_state": {"method": "r²SCAN+rVV10", "program": "dft", "energy_above_hull_meV_per_atom": 22, "magnetic_order": "ferromagnetic", "kind_of_order_is_decided_in_this_method": false}, "notes_on_the_results": {"notes": ["In 10²¹ V/m², Vzz comes out as −0.58 (asymmetry 0.00) at Pa. That isn't given as a value, since the f shell may be partly filled, and this calculation can't be relied on for which of its orbitals are filled.", "By Löwdin's projections, Br's p orbital along the axis of Vzz holds 1.70 electrons, and the two across it 1.83 each on average. These counts move charge from anions to cations, so they compare only between sites with like neighbours, and to about 0.03 electron. In our tests an imbalance of under 0.2 electron followed the gradient poorly.", "The remaining notes are on the crystal's structure and ground state.", "The ground state's moments on protactinium are the spins alone, without the orbital moments that spin–orbit coupling brings. The real moments on protactinium, and their order, may be quite different, or they may vanish.", "The magnetic order is undecided, since the lowest states are too close to rank with confidence. The spins lie 7.4 Å or more apart and hardly couple, so they would be paramagnetic at all but the lowest temperatures."]}, "run_times": {"this_property": ["r²SCAN+rVV10 single point with electric field gradients (18 atoms, 75 k-points, spin-polarised): 30 s on 16 vCPUs (Intel Xeon).", "r²SCAN+rVV10 single point (18 atoms, 75 k-points, spin-polarised): 63 s on 16 vCPUs (Intel Xeon).", "Together these used 25 vCPU-minutes."]}}